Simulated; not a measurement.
{"formula": "K2SnO3", "space_group": "Pnma", "property": "Bader charges", "method": {"name": "r²SCAN, with Bader's analysis of the density", "program": "our DFT code", "known_error": "In our tests on over 100 crystals, our DFT code's and VASP's mean charges of an element differed by 0.01 e in the median, and by about 0.3 e at most, in perchlorates, where our DFT code's match a calculation with all the electrons."}, "notes": ["A Bader charge is not an oxidation state: in a salt it's usually smaller, and in an alloy it also counts how the atoms share the space.", "Our own script averages the atoms' charges, and gives any maximum of the density on a bond between two like atoms of a non-metal or metalloid to those atoms.", "The values leave out spin–orbit coupling.", "The remaining notes are on the crystal's structure and ground state.", "The gap in r²SCAN is typically 20 to 30% too narrow, by our tests."], "structure": {"cell": {"a": 5.756, "b": 10.344, "c": 7.035}, "sites": [["K", "8d", 0.2334, 0.0879, 0.1135], ["Sn", "4c", 0.2683, 0.25, 0.6602], ["O", "4c", 0.3401, 0.25, 0.392], ["O", "8d", 0.0075, 0.1207, 0.7262]], "relaxed_in": "r²SCAN", "starting_structure": "a measured one from the Crystallography Open Database"}, "values": {"mean_charges_e": {"K": 0.84, "Sn": 2.36, "O": -1.35}, "mean_basin_volumes_Å3": {"K": 19.7, "Sn": 12.4, "O": 17.6}}, "ground_state": {"method": "r²SCAN", "program": "our DFT code", "energy_above_hull_meV_per_atom": 0, "magnetic_order": "none"}, "run_times": {"this_property": ["Our DFT code, r²SCAN single point with Bader charges (24 atoms, 96 k-points): 10 s on 16 vCPUs (AMD EPYC)."]}}